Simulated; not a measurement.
{"formula": "BeGeP2", "space_group": "I-42d", "property": "point defect", "of": {"defect": "Ge vacancy"}, "method": {"name": "r²SCAN supercell at one k-point, searched from several starting structures in PBEsol, corrected for its size, and set against HSE06's band edges", "program": "VASP 6.6.1, with our DFT code for the band edges and the permittivity, and pydefect 0.10.1 for the correction", "known_error": "This sort of defect wasn't checked systematically, but donors' levels deeper than 0.1 eV were 0.4 eV from measured ones on average, and anion vacancies' 0.6 eV; formation energies were 0.5 eV off for Schottky and Frenkel pairs, nearly all in halides, and a like calculation of neutral oxygen vacancies was 0.8 eV off."}, "notes": ["Charges from +2 to −4 were calculated, in a supercell of 48 atoms whose images lie 9.7 Å apart. There, at one mean-value k-point, away from Γ, VASP relaxed 43 defect structures with PBEsol, and then, with r²SCAN, the best at each charge that the defect held. A relaxation stops, often at its first step in the second functional, once it is predicted to gain under 4 meV more in the first or 8 meV in the second, and that gain is counted. One that runs out of steps may have up to 50 meV left. The size correction (after Kumagai and Oba) uses a static permittivity of 10.6 to 10.9 by axis.", "The remaining notes are on the crystal's structure and ground state.", "The gap in r²SCAN is typically 20 to 30% too narrow, by our tests."], "caution": "Some of these results are doubtful; see the notes after them.", "structure": {"cell": {"a": 5.185, "c": 10.399}, "sites": [["Be", "4a", 0, 0, 0], ["Ge", "4b", 0, 0, 0.5], ["P", "8d", 0.2245, 0.25, 0.125]], "relaxed_in": "r²SCAN", "starting_structure": "a calculated one from the Materials Project"}, "values": {"host_band_gap_eV": 1.62, "stable_charges": [2, 1, 0], "further_charges_may_be_stable": true, "transition_levels": [{"charges": "+2/+1", "above_valence_band_eV": 0.05, "below_conduction_band_eV": 1.56}, {"charges": "+1/0", "above_valence_band_eV": 0.4, "below_conduction_band_eV": 1.21}], "formation_energy_with_fermi_level_at_valence_band_top_eV": {"+2": 1.81, "+1": 1.87, "0": 2.27, "-2": 6.26, "-3": 7.94}, "formation_energy_with_fermi_level_in_mid_gap_eV": 2.27, "growth_for_these_energies": {"favours_the_defect": "most", "chemical_potentials_from_elements_at_0_K_eV": {"Ge": -0.16}, "in_equilibrium_with": ["solid BeP₂ from the Materials Project"]}, "opposite_growth": {"chemical_potentials_from_elements_at_0_K_eV": {"Ge": 0.0}, "in_equilibrium_with": ["elemental Ge"], "adds_to_formation_energy_eV": 0.16}, "unpaired_electrons": {"+2": 0, "+1": 1, "0": 0}, "capture_of_a_carrier": {"charge_before": 1, "captures": "electron", "zero_phonon_line_eV": 1.21, "relaxation_energy_eV": 0.42, "mean_phonon_energy_meV": 29, "huang_rhys_factor": 14.6, "classical_barrier_to_nonradiative_capture_eV": 0.38, "emission_peak_if_radiative_eV": 0.79, "emission_width_at_300_K_eV": 0.36}}, "ground_state": {"method": "r²SCAN", "program": "our DFT code", "energy_above_hull_meV_per_atom": 0, "magnetic_order": "none"}, "notes_on_the_results": {"notes": ["Aligned by the mean electrostatic potential, HSE06's valence-band top lies 0.29 eV below r²SCAN's, and its conduction-band bottom 0.17 eV above r²SCAN's, whose gap is 1.16 eV with the supercell's settings. Unless it is said below, a deep level stays put while those edges move, so its depth changes by that edge's shift.", "No negative state was found to be stable in the gap (though the crossing (0/−2) lies only 0.37 eV inside the conduction band).", "At a charge of 0, one P atom nearby moves 2.3 Å, into the empty site, and then has 3 P at 2.23 Å. At a charge of +1, with one unpaired electron and 46% of the atoms' spin on one Ge, one P atom nearby moves 2.3 Å, into the empty site, and then has 3 P at 2.23 Å. At a charge of +2, one P atom nearby moves 2.2 Å, into the empty site, and then has 3 P at 2.23 Å.", "At a charge of +1 the defect can capture an electron from the conduction-band bottom, which frees 1.21 eV. The atoms then move, by 3.2 amu^½ Å in mass-weighted distance, and give 0.42 eV to phonons, so the emission peaks at 0.79 eV. Of that relaxation, 0.02 eV is the correction for the cell's size, mostly for the ions' polarisation beyond it. The motion and its forces are only those within the cell. By the forces that set off that motion, the phonons' mean energy is 29 meV, and so the Huang–Rhys factor is 15. That makes the band 0.26 eV wide at half its height in the cold, and 0.36 eV at 300 K. The two states' parabolas cross 0.38 eV up, which is the classical barrier to capture without light. Any error in HSE06's gap passes into these energies. Stiff modes rule the phonons' mean energy, so the Huang–Rhys factor is a lower bound. In our tests in GaN, this method's emission peaks were 0.15 to 0.9 eV too low.", "At a charge of −2 or above, the vacancy's holes can bond the anions around it in many ways. So further starting structures brought those anions together, or moved one towards the empty site. The most promising new structures, if any, were also relaxed in r²SCAN, and count where it finds them clearly lower. A still lower one isn't ruled out. That near the valence-band top, and at so high a charge, (+2/+1) may not lie in the gap at all, given the error of the correction for the cell's size.", "With the Fermi level at the conduction-band bottom, Be on Ge's site and a distant vacancy of Be together cost 1.3 eV less, so there this vacancy may turn into such a pair.", "These numbers aren't settled, and are only for information. With the Fermi level at the valence-band top, the formation energy came out at 10.13 eV at a charge of −4.", "With the Fermi level at the valence-band top, the formation energy is 4.91 eV at a charge of −1. By these runs that charge is never stable, and in a larger cell the defect may not keep it.", "The size correction reaches 2.4 eV, so the energy at a charge of −3 is less sure. The level (+2/+1) lies inside r²SCAN's own valence band, and would leave the gap if it moved with that edge to HSE06's. At a charge of 0, +1 and +2 it has in effect become P on Ge's site beside a vacancy of P. No barrier to that change was calculated, so a plain vacancy may persist, with other levels. Only the nearest neighbours are listed, so longer bonds may be left out."]}, "run_times": {"this_property": ["Our DFT code, r²SCAN single point (8 atoms, 75 k-points): 6 s on 4 vCPUs (AMD EPYC).", "Our DFT code, HSE06 single point with band energies (8 atoms, 147 k-points, bands at 1 k-point): 7.2 min on 16 vCPUs (AMD EPYC).", "Our DFT code, r²SCAN single point with band energies (8 atoms, 147 k-points, bands at 4 k-points): 7 s on 4 vCPUs (AMD EPYC).", "Our DFT code, r²SCAN DFPT Γ-point phonons, permittivity and Born charges with their ground state (8 atoms, 147 k-points, further k-points of its own for the field's response): 70 s on 4 vCPUs (Intel Xeon Platinum 8488C).", "pydefect, finite-size charge corrections, 39 runs: 2 to 4 s each on 4 vCPUs (AMD EPYC), summing to 94 s.", "Its runs, timed or not, include those on the perfect crystal, and any on an element, but not those behind its hull of competing phases."]}}